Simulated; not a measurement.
{"formula": "BaPdO3", "space_group": "C2/m", "property": "effective masses", "method": {"name": "r²SCAN without spin–orbit coupling or phonons, as the bare bands' conductivity masses, averaged over each edge's carriers at 300 K", "program": "The DFT code and BoltzTraP2 26.3.1"}, "notes": ["A carrier's mass is the harmonic mean over directions.", "The distance to the next band is the least at one k-point, among the states within 0.1 eV of the edge.", "Coordinates of k are in the reciprocal axes of the conventional cell."], "caution": "Some of these results are doubtful; see the notes after them.", "values": {"electron_mass_mₑ": 3.2, "electron_masses_by_direction_mₑ": {"along b": 2.2, "at 16° from [10−1]": 3.3, "at 8° from [101]": 6.0}, "electron_density_of_states_mass_mₑ": 6.2, "effective_density_of_conduction_states_at_300_K_per_cm3": 3.9e+20, "conduction_bottom_at": "near k = (0.86, 0.3, −0.34)", "distance_to_the_next_conduction_band_eV": 0.01, "hole_mass_mₑ": 4.2, "hole_masses_by_direction_mₑ": {"along a": 3.0, "along b": 5.1, "normal to the ab plane": 5.5}, "hole_density_of_states_mass_mₑ": 4.3, "effective_density_of_valence_states_at_300_K_per_cm3": 2.3e+20, "valence_top_at": "Γ", "distance_to_the_next_valence_band_eV": 0.0}, "structure": {"cell": {"a": 10.007, "b": 5.732, "c": 15.333, "beta": 103.25}, "sites": [["Ba", "4i", 0.128, 0, 0.4272], ["Ba", "4i", 0.2857, 0, 0.7505], ["Ba", "4i", 0.3472, 0, 0.0785], ["Pd", "2a", 0, 0, 0], ["Pd", "2d", 0, 0.5, 0.5], ["Pd", "4i", 0.0286, 0, 0.1786], ["Pd", "4i", 0.4084, 0, 0.3215], ["O", "4i", 0.1397, 0, 0.9253], ["O", "4i", 0.198, 0, 0.2779], ["O", "4i", 0.4008, 0, 0.601], ["O", "8j", 0.0717, 0.2567, 0.7691], ["O", "8j", 0.0922, 0.2254, 0.0967], ["O", "8j", 0.1174, 0.2699, 0.5826]], "relaxed_in": "r²SCAN", "starting_structure": "a calculated one from the Alexandria database"}, "ground_state": {"method": "r²SCAN", "program": "dft", "energy_above_hull_meV_per_atom": 26, "magnetic_order": "none"}, "notes_on_the_results": {"notes": ["The gap of these bands, 1.09 eV, is well under HSE06's with spin–orbit coupling, 2.36, so their edges may be other states than the real ones, or have other shapes.", "The remaining notes are on the crystal's structure and ground state.", "The crystal lies 26 meV per atom above another structure of this formula, one built by analogy with a form of BaMnO₃, in space group P6_3cm.", "In our tests on compounds of Rh, Ir, Pd, Pt or Au with oxygen or a halogen, so narrow a gap in r²SCAN was typically 45 to 65% narrower than HSE06's, which may itself be too wide."], "on_the_method": {"known_error": "We have no test on bands as narrow as its electrons' and holes', whose masses depend strongly on the functional, and whose real carriers often hop as small polarons."}}, "run_times": {"this_property": ["r²SCAN single point with band energies, 5 runs (30 atoms, 24 k-points): from 25 s (bands at 40 k-points) to 2.2 min (bands at 264 k-points) on 16 vCPUs (Intel Xeon), summing to 7.0 min.", "r²SCAN single point with band energies (30 atoms, 24 k-points, bands at 1 k-point): 26 s on 4 vCPUs (Intel Xeon).", "BoltzTraP2, band interpolation and Boltzmann transport (30 atoms, 10 bands, 537 irreducible k-points): 4 s on 4 vCPUs (AMD EPYC).", "Together these used 1.9 vCPU-hours."]}}